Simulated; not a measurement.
{"formula": "Ga2TeSe4", "space_group": "I4/m", "property": "point defect", "of": {"defect": "Cl on Se's site"}, "method": {"name": "r²SCAN+rVV10 supercell at one k-point, searched from several starting structures in PBEsol, corrected for its size, and set against HSE06's band edges", "program": "VASP 6.6.1, with our DFT code for the band edges and the permittivity, and pydefect 0.10.1 for the correction"}, "notes": ["Charges from +1 to −1 were calculated, in a supercell of 56 atoms whose images lie 12.4 Å apart. There, at one mean-value k-point, away from Γ, VASP relaxed twelve defect structures with PBEsol, and then, with r²SCAN+rVV10, the best at each charge that the defect held. A relaxation stops, often at its first step in the second functional, once it is predicted to gain under 4 meV more in the first or 8 meV in the second, and that gain is counted. One that runs out of steps may have up to 50 meV left. The size correction (after Kumagai and Oba) uses a static permittivity of 10 to 23 by axis.", "Cl₂ is taken as no richer than at 1000 K and 1 bar, and all else is at 0 K.", "Only the nearest neighbours are listed, so longer bonds may be left out.", "The remaining notes are on the crystal's structure and ground state.", "The gap in r²SCAN+rVV10 is typically 20 to 30% too narrow, by our tests."], "caution": "Some of these results are doubtful; see the notes after them.", "values": {"host_band_gap_eV": 2.2, "stable_charges": [1, -1], "further_charges_may_be_stable": true, "transition_levels": [{"charges": "+1/-1", "above_valence_band_eV": 1.39, "below_conduction_band_eV": 0.81}], "formation_energy_with_fermi_level_at_valence_band_top_eV": {"+1": 0.04, "-1": 2.82}, "formation_energy_with_fermi_level_in_mid_gap_eV": 1.14, "growth_for_these_energies": {"favours_the_defect": "most", "chemical_potentials_from_elements_at_0_K_eV": {"Cl": -1.39, "Se": -0.06}, "in_equilibrium_with": ["elemental Te", "solid GaSeCl from the Materials Project"]}}, "structure": {"cell": {"a": 7.509, "c": 6.402}, "sites": [["Ga", "4d", 0, 0.5, 0.25], ["Te", "2a", 0, 0, 0], ["Se", "8h", 0.1769, 0.3329, 0]], "relaxed_in": "r²SCAN+rVV10", "starting_structure": "a calculated one, made by putting other elements into a structure from the Materials Project or the Crystallography Open Database and relaxing it with the learned potential PET-OMat"}, "ground_state": {"method": "r²SCAN+rVV10", "program": "our DFT code", "energy_above_hull_meV_per_atom": 0, "magnetic_order": "none"}, "notes_on_the_results": {"notes": ["Aligned by the mean electrostatic potential, HSE06's valence-band top lies 0.29 eV below r²SCAN+rVV10's, and its conduction-band bottom 0.19 eV above r²SCAN+rVV10's, whose gap is 1.72 eV with the supercell's settings. These values leave out spin–orbit coupling, which hardly changes the ground state's gap. Unless it is said below, a deep level stays put while those edges move, so its depth changes by that edge's shift.", "The level (+1/−1) takes more than one electron at once, but there the charge 0 lies 0.01 eV higher with its electron self-trapped (and its self-interaction taken out), so near that a negative U isn't shown.", "At a charge of +1, it has 2 Ga at 2.41 Å, where Se had 2 Ga at 2.43 Å and 1 Te at 2.83 Å (of which 1 Te is now 3.22 Å away), and lies 0.3 Å off the site. At a charge of −1, it has 1 Ga at 2.27 Å, where Se had 2 Ga at 2.43 Å and 1 Te at 2.83 Å (of which 1 Ga is now 2.81 Å away and 1 Te is now 3.35 Å away), and lies 1.0 Å off the site, and one Te atom has moved 0.8 Å off its site.", "The following capture's numbers are only for information, and aren't settled, since one of its two states is never stable. At a charge of 0 the defect can capture a hole from the valence-band top, which frees 1.40 eV. The atoms then move, by 4.5 amu^½ Å in mass-weighted distance, and give 0.75 eV to phonons, so the emission peaks at 0.65 eV. Of that relaxation, 0.11 eV is the correction for the cell's size, mostly for the ions' polarisation beyond it. The motion and its forces are only those within the cell. By the forces that set off that motion, the phonons' mean energy is 17 meV, and so the Huang–Rhys factor is 44. That makes the band 0.27 eV wide at half its height in the cold, and 0.47 eV at 300 K. The two states' parabolas cross 0.14 eV up, which is the classical barrier to capture without light. Any error in HSE06's gap passes into these energies. This capture is at the level (+1/0), 1.40 eV above the valence-band top and 0.80 eV below the conduction-band bottom. That isn't among the levels above, since the state at a charge of 0 misses being stable by 0.01 eV where it comes nearest. In that state the electron traps itself. 48% of its orbital is on one Te, with 30% on one Se nearby. The Te's 3 bonds to Se, of 2.58 to 2.83 Å, change by between −0.03 and +0.48 Å. The Te moves 0.27 Å relative to those neighbours.", "With the Fermi level at the valence-band top, the formation energy is 1.44 eV at a charge of 0. By these runs that charge is never stable."], "on_the_method": {"known_error": "Twenty donors' levels were 0.15 eV from measured ones on average, but the seven deeper than 0.1 eV were 0.4 off and the worst 1.4; formation energies were 0.5 eV off for Schottky and Frenkel pairs, nearly all in halides, and a like calculation of neutral oxygen vacancies was 0.8 eV off."}}, "run_times": {"this_property": ["Our DFT code, r²SCAN single point, 2 runs (7 atoms): 6 s (45 k-points) and 11 s (6×6×6 k-mesh) on 4 vCPUs (AMD EPYC).", "Our DFT code, r²SCAN single point with band energies, 3 runs (7 atoms, 45 k-points): from 6 s to 9 s (both of those: bands at 45 k-points) on 4 vCPUs (AMD EPYC), summing to 24 s.", "Our DFT code, HSE06 single point with band energies (7 atoms, 45 k-points, bands at 8 k-points): 3.1 min on 16 vCPUs (Intel Xeon).", "Our DFT code, r²SCAN single point with band energies (7 atoms, 108 k-points, bands at 4 k-points): 7 s on 4 vCPUs (Intel Xeon).", "Our DFT code, r²SCAN DFPT Γ-point phonons, permittivity and Born charges with their ground state (7 atoms, 96 k-points, further k-points of its own for the field's response): 39 s on 16 vCPUs (Intel Xeon).", "pydefect, finite-size charge corrections, 24 runs: 2 to 4 s each on 4 vCPUs (AMD EPYC), summing to 60 s.", "Its runs, timed or not, include those on the perfect crystal, and any on an element, but not those behind its hull of competing phases."]}}